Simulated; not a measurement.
{"formula": "C6H6AgLiN4", "space_group": "P2_1/c", "property": "relaxed structure and formation energy", "method": {"name": "r²SCAN+rVV10", "program": "dft", "known_error": "On molecular and organic crystals with hydrogen in our tests, none with a Hubbard U, it put 14 formation energies 0.1 eV per atom below their measured enthalpies, and made volumes 5% too small, on average. Its competing phases and elements may have used any of our builds. Put on one zero, their energies agreed within 0.13 meV per atom in nine of ten, but about one magnetic run in fifty ended in another state."}, "notes": ["The hull is built from a list of measured and predicted phases of these elements, in the same method. Most of those were relaxed by a learned potential and then loosely by DFT, which in a few left the potential's cell as it was.", "In our tests the cohesive energies of 22 transition metals missed by 0.4 eV per atom on average, and a compound carries its elements' errors in proportion.", "The formation energy leaves out zero-point energy, which matters with so much hydrogen.", "An organic compound can lie far above the hull and still keep, since its bonds change only over high barriers.", "The groups are judged by their atoms' distances, and leave out bonds to metals.", "A label such as C1 counts that element's sites, in the structure's order.", "The formation energy is relative to bcc Li, fcc Ag, graphite, N₂ molecules and H₂ molecules.", "The gap in r²SCAN+rVV10 is typically 20 to 30% too narrow, by our tests."], "caution": "Some of these results are doubtful; see the notes after them.", "values": {"formation_energy_eV_per_atom": -0.013, "energy_above_hull_meV_per_atom": 265, "cohesive_energy_eV_per_atom": 4.69, "band_gap_eV": 3.55, "gap_is_direct": false, "least_direct_gap_eV": 3.58, "density_g_per_cm3": 1.87, "volume_Å3_per_atom": 12.3, "magnetic_order": "none", "covalent_groups_of_non_metals_per_formula_unit": {"C2H3N": 2, "CN": 2}, "dimensions_of_bonding": 1, "is_polar": false, "nearest_neighbours_Å": {"C–H": 1.09, "C–N": 1.15, "Li–N": 2.0, "Ag–C": 2.04}, "neighbours": {"Li": "4 N at 2.00 to 2.06 Å [LiN₄ tetrahedron, angles 97 to 117°]", "Ag": "2 C at 2.04 and 2.05 Å (165° apart) [1 more C at 2.97 Å]", "C1 and C6": "3 H at 1.09 Å and 1 C at 1.44 Å", "C2 and C4": "1 N at 1.15 Å and 1 C at 1.44 Å (N–C–C 179 to 180°)", "C3 and C5": "1 N at 1.16 Å and 1 Ag at 2.04 to 2.05 Å (N–C–Ag 173 to 177°)", "N1, N2, N3 and N4": "1 C at 1.15 to 1.16 Å and 1 Li at 2.00 to 2.06 Å", "H1, H2, H3, H4, H5 and H6": "1 C at 1.09 Å"}, "shortest_distances_of_other_pairs_Å": {"Ag–Ag": 3.53, "Li–Ag": 3.99}, "lowest_mixture_of_other_formulas": [{"formula": "NH3", "space_group": "P2_13", "share_of_atoms": 0.333, "formation_energy_eV_per_atom": -0.365, "structure_is_from": "the Materials Project"}, {"formula": "C", "share_of_atoms": 0.264}, {"formula": "C3H6N6", "space_group": "P2_1/c", "share_of_atoms": 0.208, "formation_energy_eV_per_atom": -0.23}, {"formula": "Li2CN2", "space_group": "I4/mmm", "share_of_atoms": 0.139, "formation_energy_eV_per_atom": -0.778, "structure_is_from": "the Materials Project"}, {"formula": "Ag", "share_of_atoms": 0.056}], "energy_above_that_mixture_meV_per_atom": 265}, "measured": ["Measured at 200 K: a = 7.780 Å, b = 17.674 Å, c = 7.368 Å and β = 94.01° (Klapötke et al., Acta Crystallographica E, 2006; COD 2210518). The relaxed volume is 12.4% smaller. In the measured cell, the relaxed fractional coordinates put the farthest atom 0.85 Å from its measured place. One C atom's nearest N in the measured crystal lies at 1.13 Å, and in the relaxed one those two lie 1.15 Å apart. Either the calculation or the measurement may be at fault, since published coordinates are often much less sure than the cell.", "Measured: volume 14.04 Å³/atom (200 K, diffraction)."], "structure": {"cell": {"a": 7.579, "b": 17.57, "c": 6.66, "beta": 93.02}, "sites": [["Li", "4e", 0.0784, 0.0824, 0.2389], ["Ag", "4e", 0.5221, 0.7168, 0.4002], ["C", "4e", 0.1085, 0.6766, 0.7928], ["C", "4e", 0.1081, 0.5948, 0.8038], ["C", "4e", 0.3048, 0.65, 0.3358], ["C", "4e", 0.3174, 0.0604, 0.866], ["C", "4e", 0.3033, 0.2032, 0.4876], ["C", "4e", 0.4218, 0.0331, 0.7068], ["N", "4e", 0.1099, 0.5294, 0.8121], ["N", "4e", 0.1722, 0.6177, 0.3064], ["N", "4e", 0.2338, 0.0823, 0.9937], ["N", "4e", 0.21, 0.1564, 0.4193], ["H", "4e", 0.111, 0.7002, 0.9441], ["H", "4e", 0.0104, 0.1963, 0.7913], ["H", "4e", 0.2246, 0.6956, 0.7162], ["H", "4e", 0.3326, 0.0114, 0.5861], ["H", "4e", 0.5093, 0.5124, 0.2627], ["H", "4e", 0.5006, 0.5798, 0.8507]], "relaxed_in": "r²SCAN+rVV10", "before_relaxation": {"source": "a measured one from the Crystallography Open Database", "space_group": "P2_1/c", "cell": {"a": 7.78, "b": 17.674, "c": 7.368, "beta": 94.01}, "sites": [["Li", "4e", 0.1192, 0.0881, 0.2119], ["Ag", "4e", 0.4594, 0.7207, 0.4642], ["C", "4e", 0.0504, 0.6647, 0.8288], ["C", "4e", 0.0847, 0.5839, 0.8182], ["C", "4e", 0.2463, 0.6565, 0.3834], ["C", "4e", 0.3285, 0.0482, 0.8639], ["C", "4e", 0.3622, 0.203, 0.4293], ["C", "4e", 0.4128, 0.0199, 0.7075], ["N", "4e", 0.1118, 0.5215, 0.8081], ["N", "4e", 0.12, 0.6265, 0.3422], ["N", "4e", 0.2623, 0.0702, 0.985], ["N", "4e", 0.2693, 0.1586, 0.367], ["H", "4e", 0.0378, 0.6789, 0.9557], ["H", "4e", 0.0561, 0.1766, 0.7445], ["H", "4e", 0.1464, 0.6929, 0.7822], ["H", "4e", 0.3454, 0.0343, 0.5955], ["H", "4e", 0.4212, 0.5354, 0.2146], ["H", "4e", 0.4714, 0.5417, 0.7929]]}}, "notes_on_the_results": {"notes": ["DFT reaches this structure both by itself and after a learned potential has taken the relaxation's first steps. No distortion of lower symmetry was looked for, except any that an order of spins or orbitals brings, so the crystal may be unstable against one.", "The crystal's relaxation moved far from the starting structure.", "Its volume ends 12% smaller and its cell's c ends 10% shorter than in the measured structure from which it began. The calculation leaves out thermal and zero-point expansion.", "The strongest bonds, judged by their lengths, form chains, and the shortest contact between those is N–H at 2.52 Å. Between atoms other than H it is Ag–C at 2.97 Å.", "No moments survive from a start with parallel spins.", "The band gap is indirect, from Γ to the zone-boundary point k = (0.5, 0, 0). The least direct gap lies at the zone-boundary point k = (0.5, 0, 0). Here k is in the reciprocal axes of the conventional cell."]}, "run_times": {"relaxation_and_ground_state": ["The learned potential PET-MAD, first guess at the structure, which DFT may not use (72 atoms): 46 s on 4 vCPUs (AMD EPYC).", "r²SCAN+rVV10 single point, 2 runs (72 atoms, 12 k-points, spin-polarised): 19 to 24 s each on 16 vCPUs (AMD EPYC).", "r²SCAN+rVV10 relaxation, 5 runs (72 atoms): from 12 s (8 k-points, 2 steps) to 73 s (12 k-points, 15 steps) on 16 vCPUs (AMD EPYC), summing to 2.9 min.", "r²SCAN+rVV10 single point with band energies, 2 runs (72 atoms, 12 k-points): 20 s (bands at 11 k-points) and 26 s (bands at 28 k-points) on 16 vCPUs (AMD EPYC).", "Together these used 73 vCPU-minutes."]}}